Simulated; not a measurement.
{"formula": "Hf2FeRh", "space_group": "P4/mmm", "property": "magnetocrystalline anisotropy and orbital moments", "method": {"name": "r²SCAN with spin–orbit coupling, in the projected form, by second variation, summed by tetrahedra", "program": "dft", "known_error": "On 20 ferromagnetic metals in our tests, given their measured structures and orders, it had the measured easy direction for 16 and the anisotropy constant within a factor of two for 10, but another order can reverse its sign. r²SCAN has no unique form for spins that can tilt. On 60 random magnets with small cells, in the DFT code but with smearing, older PAW data and coarser k-meshes, the spin–orbit part in its multicollinear form, which we trust less, differed from the projected form's by a median of 21%, and had the other sign for 6. In the projected form, second variation came within 10% of self-consistent runs for 56 of the 58 of those that had both."}, "notes": ["With so heavy an element, second variation can be a third off a self-consistent result.", "The anisotropy is for 0 K, and includes the dipolar energy. We haven't tested the orbital moments against measurements.", "The remaining notes are on the crystal's structure and ground state.", "r²SCAN puts the magnetic metals Cr, Fe and Co too low in energy beside many of their compounds, so one that has been made can seem unstable, most of all where that element is among its competing phases.", "r²SCAN can give a metal moments that are too large, or that the real one lacks, and can choose the wrong order."], "caution": "The crystal's structure or ground state is in some doubt; see the notes after the results.", "values": {"anisotropy_constant_MJ_per_m3": 0.33, "anisotropy_energy_meV_per_magnetic_atom": 0.14, "easy_axis": "c", "direction_is_clear_of_the_k_point_error": true, "spin_magnetisation_T": 0.14, "orbital_moments_μB": {"spins along c": {"Hf": -0.019, "Fe": 0.032, "Rh": -0.001}, "spins along a": {"Hf": -0.019, "Fe": 0.026, "Rh": 0.013}}}, "structure": {"cell": {"a": 3.195, "c": 6.44}, "sites": [["Hf", "2g", 0, 0, 0.2395], ["Fe", "1c", 0.5, 0.5, 0], ["Rh", "1d", 0.5, 0.5, 0.5]], "relaxed_in": "r²SCAN", "starting_structure": "a calculated one from the Alexandria database"}, "ground_state": {"method": "r²SCAN", "program": "dft", "energy_above_hull_meV_per_atom": 14, "magnetic_order": "ferromagnetic"}, "notes_on_the_results": {"notes": ["Spin–orbit coupling is added to the collinear state by second variation. In r²SCAN the spin moments within atomic spheres are Hf −0.18, Fe 1.53, Rh 0.06 μB.", "The easy axis is c. Spins at right angles to it, along a, cost 0.136 meV per magnetic atom more, so K = 0.332 MJ/m³, to within about 0.090 from the k-points and how they are summed.", "In meV per magnetic atom, the energy along a less that along c is made of +0.218 from spin–orbit coupling in second variation with smearing, −0.073 from removing the smearing and −0.008 from the dipolar fields between the atoms (without a sample's shape). Half the change in each element's spin–orbit energy is Hf +0.328, Fe −0.016, Rh −0.093. That splits what two elements cause together equally between them, and would add up to the first part if second order were exact.", "Orbital moments are means over a site's atoms, projected on orthogonalised (Löwdin) atomic orbitals, in second variation, and positive where parallel to the atom's spin.", "The anisotropy field 2|K|/M would be 5.8 T and the hardness 4.49, but no field, magnetic hardness or energy product is given as a value where μ₀M is under 0.2 T.", "The dipolar part is summed over the spin density of the run without spin–orbit coupling. It leaves out each atom's field on itself, taking an atom to be all the points that lie nearest to it.", "In its projected form, r²SCAN sees the spin density only along the direction that is being tested, so a tilt of the spins away from that direction has no exchange field.", "The finest k-mesh has 13,824 points. The directions' energies are summed on it by tetrahedra, which have no smearing but converge more slowly with the k-mesh. The density, the spin and orbital moments and the elements' shares have a Gaussian smearing of 0.1 eV. The PAW data and the cutoff, of 561 eV, are the defaults of the DFT code.", "The remaining notes are on the crystal's structure and ground state.", "Learned potentials relaxed some other structures of this formula and put them higher, and DFT didn't calculate them, so one may still be lower."]}, "run_times": {"this_property": ["r²SCAN single point (4 atoms, 512 k-points, spin-polarised): 22 s on 4 vCPUs (Intel Xeon).", "NumPy and SciPy, dipolar sum over the spin density: 2 s on 4 vCPUs (Intel Xeon).", "r²SCAN single point with force-theorem magnetic anisotropy, continued from the converged state, 2 runs (4 atoms, 512 k-points, spin-polarised): 3.0 min (4,096-point k-mesh for the non-self-consistent bands) and 5.2 min (13,824-point k-mesh for the non-self-consistent bands) on 4 vCPUs (Intel Xeon).", "Together these used 35 vCPU-minutes."]}}